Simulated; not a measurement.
{"formula": "Cu2Au3In", "space_group": "Cmmm", "property": "optical response and colour of a metal", "method": {"name": "r²SCAN", "program": "dft", "known_error": "In our tests on 21 metals, its reflectance near 633 nm missed the measured one by 4 percentage points in the median, but by 19 to 28 in copper, TiN and AuAl₂, and in an earlier test by 38 in VN."}, "notes": ["The spectrum is that of independent particles, without local fields or spin–orbit coupling. The free electrons' damping isn't calculated, but taken as 0.1 eV. The transitions between bands are smeared by 0.1 eV, and their lifetimes, which would smooth peaks and dips, are left out.", "A reflectance is a flat surface's at normal incidence, and the colour is that of its mirror reflection in daylight. They and ε are means over polarisations. The film is free-standing and has that mean ε, and the sunlight is AM1.5G. The sphere is far smaller than the wavelength, and a value for a range is a mean over photon energy.", "r²SCAN puts the filled d bands of Cu and Au too high, so any transitions from them begin too low, in a true metal by some tenths of an eV.", "The lowest plasmon is taken as the first energy at which ε₁ rises through zero with an ε₂ under 2, or under 5 if that zero is sharp."], "values": {"unscreened_plasma_energy_of_free_electrons_eV": 8.13, "least_unscreened_plasma_energy_over_polarisations_eV": 8.02, "polarisation_of_plasmon_and_onset": "none, as they are those of the mean ε", "lowest_plasmon_eV": null, "interband_onset_eV": null, "reflectance_percent": {"450 nm": 59, "550 nm": 60, "633 nm": 72, "650 nm": 77}, "permittivity_at_633_nm": {"ε1": -9.8, "ε2": 7.2}, "interband_ε2": {"0.5 eV": 61, "0.75 eV": 16, "1 eV": 14, "1.25 eV": 8.2, "1.5 eV": 4.8, "2 eV": 7.0, "3 eV": 7.9, "5 eV": 4.9}, "plasmonic_quality_−ε1/ε2_at_633_nm": 1.4, "colour_CIELAB": {"L*": 83, "a*": 5, "b*": 3, "C*": 6}, "sunlight_absorbed_by_an_opaque_piece_percent": 21, "daylight_through_a_10_nm_film_percent": 38, "width_of_hyperbolic_range_eV": 0.0, "absorption_of_a_small_sphere_in_water_um2_per_um3": {"400 to 700 nm": 24, "700 to 1350 nm": 1.5}, "mean_interband_ε2_from_800_to_2500_nm": 16}, "structure": {"cell": {"a": 4.329, "b": 13.01, "c": 6.898}, "sites": [["Cu", "2a", 0, 0, 0], ["Cu", "2d", 0, 0, 0.5], ["Cu", "4i", 0, 0.3268, 0], ["Au", "4l", 0, 0.5, 0.218], ["Au", "8n", 0, 0.1619, 0.2305], ["In", "4j", 0, 0.344, 0.5]], "relaxed_in": "r²SCAN", "starting_structure": "a calculated one from the Alexandria database"}, "ground_state": {"method": "r²SCAN", "program": "dft", "energy_above_hull_meV_per_atom": 46, "magnetic_order": "none"}, "notes_on_the_results": {"notes": ["The free electrons' plasma energy is 8.13 eV (8.3 along a, 8.0 along b and 8.1 along c). The mean ε₁ first rises through zero at 9.98 eV, but with an ε₂ of 2.4 that is too damped to count as a plasmon. With such a loss a zero counts only if its width is under a fifth of its energy, and this one's width is more than that energy. The mean ε has no plasmon up to 22 eV.", "Up to 8 eV, the mean ε₂ of the transitions between bands has a local peak of 10 at 2.6 eV. It is already over 1 at 0.3 eV, the lowest energy that is looked at, so no onset is given.", "At 633 nm, depending on the polarisation, it reflects 72% along a, 73% along b and 70% along c, a contrast of 3 points.", "The absorption of a small sphere of it in water has no strong, clear peak between 0.5 and 5 eV, but rises to 87 μm² per μm³ by 5 eV. The sphere's plasmon needs ε₁ near −3.5 and a small ε₂.", "From 7.92 eV to 8 eV, the highest that is looked at, ε₁ is negative for one polarisation and positive for another. But to count as hyperbolic it has to be larger in size than ε₂ in both, and no such range is 0.05 eV wide. Within that stretch it comes nearest at 7.99 eV, where ε is −0.13 + 3.2i along a, −0.11 + 3.3i along b and 0.02 + 3.1i along c."]}, "run_times": {"this_property": ["r²SCAN single point with independent-particle optics (12 atoms, 320 k-points, 80-point k-mesh for the optics, 170 bands, k·p interpolation between the k-points): 3.1 min on 4 vCPUs (Intel Xeon)."]}}